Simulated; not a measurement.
{"formula": "Sc5NiGa4", "space_group": "P4/mmm", "property": "orbital make-up of the electronic states", "method": {"name": "r²SCAN, with Löwdin's projections of the states", "program": "our DFT code", "known_error": "In our tests on 61 crystals, our DFT code and VASP agreed within 0.05 eV on a centre and 1 point on a share nine times in ten, but another choice of orbitals often changes a share by 10 to 60% of itself, and typically moves a centre by 0.1 eV, or by 0.3 for an early metal's d and 0.7 for a metal's p."}, "notes": ["Our DFT code projects the states on free atoms' orbitals, made orthogonal by Löwdin's method, and our own script averages over energy, so counts and shares are approximate.", "A shell's centre is the mean energy of the middle 80% of its filled states, over all its element's atoms, and its marks are the means around their 10% and 90% points. Its count includes its share of the bonds, so a formally empty shell has one too.", "Energies are from the Fermi level, and states are counted down to −12 eV, or −17 for Sc 3d, Ga 4s and Ga 4p. A shell may have gaps between its marks, so its centre is a mean and needn't be a level. Weight in a distant band can pull a mark far out, and the centre too.", "Densities of states are of both spins, and are converged to about 5%, except beside narrow peaks and in dips. Those at the Fermi level are averaged over about 0.1 eV, so beside a steep edge they take in its tail.", "The rest of the states lies in shells that aren't named, such as most elements' outer s, or in no orbital, as between the atoms. Most metals' empty p shells aren't projected on, so their neighbours' counts and shares take in part of that weight.", "The d shell of Sc is wide enough to take in part of the neighbours' states, so its weight in the filled states and at the Fermi level can be too high."], "structure": {"cell": {"a": 3.272, "c": 16.827}, "sites": [["Sc", "1a", 0, 0, 0], ["Sc", "2g", 0, 0, 0.2065], ["Sc", "2g", 0, 0, 0.411], ["Ni", "1d", 0.5, 0.5, 0.5], ["Ga", "2h", 0.5, 0.5, 0.1032], ["Ga", "2h", 0.5, 0.5, 0.3092]], "relaxed_in": "r²SCAN", "starting_structure": "a calculated one from the Alexandria database"}, "values": {"filled_shells": {"Sc 3d": {"electrons_per_atom": 1.9, "centre_eV": -2.01, "lower_mark_eV": -5.4, "upper_mark_eV": -0.3}, "Ni 3d": {"electrons_per_atom": 8.8, "centre_eV": -2.11, "lower_mark_eV": -2.8, "upper_mark_eV": -1.2}, "Ga 4s": {"electrons_per_atom": 1.2, "centre_eV": -6.77, "lower_mark_eV": -8.5, "upper_mark_eV": -3.5}, "Ga 4p": {"electrons_per_atom": 2.4, "centre_eV": -2.7, "lower_mark_eV": -6.3, "upper_mark_eV": -0.9}}, "states_at_the_fermi_level_per_eV_per_atom": 0.43, "mean_states_per_eV_per_atom_in_ranges_from_the_fermi_level": {"−1.5 to 0 eV": 0.51, "−0.3 to 0 eV": 0.44, "0 to 0.3 eV": 0.42, "0 to 1.5 eV": 0.97}, "shares_at_the_fermi_level_percent": {"Sc 3d": 63, "Ga 4p": 15, "Ni 3d": 11, "Ga 4s": 3, "the rest": 8}, "states_at_the_fermi_level_per_eV_per_atom_of_its_element": {"Sc 3d": 0.54, "Ni 3d": 0.48, "Ga 4s": 0.029, "Ga 4p": 0.16}}, "ground_state": {"method": "r²SCAN", "program": "our DFT code", "energy_above_hull_meV_per_atom": 59, "magnetic_order": "none"}, "notes_on_the_results": {"notes": ["Within 1.5 eV of the Fermi level the density of states, per eV and atom and averaged over about 0.1 eV, is highest (1.46) at +1.00 eV. Within 1.5 eV of the Fermi level it is lowest (0.41) at +0.10 eV."]}, "run_times": {"this_property": ["Our DFT code, r²SCAN single point with density of states (10 atoms, 363 k-points, 1,600-point k-mesh for the density of states): 29 s on 16 vCPUs (AMD EPYC)."]}}